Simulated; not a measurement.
{"formula": "Sc5Pd2In4", "space_group": "Pbam", "property": "magnetic ground state among collinear orders", "method": {"name": "r²SCAN", "program": "dft", "known_error": "On metals with no moment on V to Ni or in an f shell in our tests, it told rightly whether a magnet has a net moment or is an antiferromagnet in 4 of 7, gave moments to 7 of 18 that have no magnetic order, and made weak magnets' moments several times too large. Its competing phases and elements may have used any of our builds. Put on one zero, their energies agreed within 0.13 meV per atom in nine of ten, but about one magnetic run in fifty ended in another state."}, "notes": ["The moments are spins alone, and a site's is that within a sphere whose radius is about 0.4 of its atom's shortest bond.", "A label such as Sc1 counts that element's sites, in the structure's order."], "caution": "Some of these results are doubtful; see the notes after them.", "structure": {"cell": {"a": 7.698, "b": 17.564, "c": 3.378}, "sites": [["Sc", "2a", 0, 0, 0], ["Sc", "4g", 0.1253, 0.4189, 0], ["Sc", "4g", 0.2509, 0.2195, 0], ["Pd", "4h", 0.0385, 0.3055, 0.5], ["In", "4h", 0.0733, 0.8506, 0.5], ["In", "4h", 0.2049, 0.5674, 0.5]], "relaxed_in": "r²SCAN", "starting_structure": "a calculated one from the Open Quantum Materials Database"}, "values": {"magnetic_order": "antiferromagnetic", "kind_of_order_is_decided_in_this_method": false, "net_moment_μB_per_formula_unit": 0.0, "site_moments_μB": {"Sc1": [0.24, -0.24]}, "list_of_orders": [{"order": "the ground state's order (spins opposed in none of the Sc1–Sc1 pairs at 7.70 Å and half at 9.59 Å)", "energy_meV_per_magnetic_atom": -0.1}, {"order": "parallel spins", "energy_meV_per_magnetic_atom": 0}, {"order": "spins opposed in none of the Sc1–Sc1 pairs at 7.70 Å and all at 9.59 Å", "energy_meV_per_magnetic_atom": 1.6}, {"order": "spins opposed in all of the Sc1–Sc1 pairs at 7.70 Å and half at 9.59 Å", "energy_meV_per_magnetic_atom": 2.4}]}, "ground_state": {"method": "r²SCAN", "program": "dft", "energy_above_hull_meV_per_atom": 0}, "notes_on_the_results": {"notes": ["By their coarse meshes of k-points, the list's energies can be several meV off.", "The magnetic order is undecided, since the lowest states are too close to rank with confidence. One of them has a net moment of 0.4 μB per formula unit, and the values are for another. Spins are parallel out to 8.41 Å, and opposed in half of the Sc1–Sc1 pairs at 9.59 Å and in none at 10.13 Å. The spins form (010) layers 8.8 Å apart, two up and two down. DFT often gives a metal weak moments that the real one lacks, so this one's may not be real.", "This is the lowest state found from 11 collinear starts. The list's distances and energies, per magnetic atom, are from rougher runs with fewer k-points, on the structure relaxed from parallel spins. With the full k-points, and relaxed only where that promised a gain, this state lies 1.4 meV per magnetic atom below parallel spins. Relaxing this order promised next to no gain, so its structure is the one to which the parallel start relaxed. The list leaves out the state without moments, which lies at +13.6. The atoms that count as magnetic here are 1/5 of the Sc."]}}